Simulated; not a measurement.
{"formula": "CoGaCrO4", "space_group": "P4_122", "property": "orbital make-up of the electronic states", "method": {"name": "r²SCAN+U (U = 2.3 eV on Co and 1 eV on Cr), with Löwdin's projections of the states", "program": "our DFT code", "known_error": "In our tests on eleven compounds of Cr to Ni, VASP's U, which acts on other orbitals than our DFT code's, gave the d states 1 to 9 points more of the valence edge, in one made the lowest empty state another band's, and moved the d states' centre up by up to 0.4 eV and the anion's p down by up to 0.6 in the five where those were compared, while another choice of orbitals often changes a share by 10 to 60% of itself."}, "notes": ["Our DFT code projects the states on free atoms' orbitals, made orthogonal by Löwdin's method, and our own script averages over energy, so counts and shares are approximate.", "A shell's centre is the mean energy of the middle 80% of its filled states, over all its element's atoms, and its marks are the means around their 10% and 90% points. Its count includes its share of the bonds, so a formally empty shell has one too.", "What a shell has below the lowest energy that is counted, as in the 2s bands of N, O and F, is left out, so its count can be short.", "Energies are from the valence-band top, and states are counted down to −12 eV, or −17 for Ga 4s. A shell may have gaps between its marks, so its centre is a mean and needn't be a level. Weight in a distant band can pull a mark far out, and the centre too.", "The U lowers the filled states of the shell that it acts on and raises the empty ones, so these figures depend on its size.", "The shares of the highest filled and the lowest empty state are means over any states that are degenerate with them. Those within 0.3 eV can differ, since a flatter band nearby can outweigh that state.", "The rest of the states lies in shells that aren't named, such as most elements' outer s, or in no orbital, as between the atoms. Most metals' empty p shells aren't projected on, so their neighbours' counts and shares take in part of that weight.", "The remaining notes are on the crystal's structure and ground state.", "In our tests on oxides, the gap in r²SCAN with a U missed measured ones by 0.5 eV on average, and was about as often too wide as too narrow.", "r²SCAN+U can choose the wrong magnetic order, or give one to a crystal that really has none."], "caution": "The crystal's structure or ground state is in some doubt; see the notes after the results.", "structure": {"cell": {"a": 5.915, "c": 8.361}, "sites": [["Co", "4c", 0.2515, 0.2515, 0.375], ["Ga", "4a", 0, 0.2482, 0], ["Cr", "4b", 0.5, 0.2484, 0], ["O", "8d", 0.0223, 0.2488, 0.7625], ["O", "8d", 0.249, 0.4741, 0.9883]], "relaxed_in": "r²SCAN+U (U = 2.3 eV on Co and 1 eV on Cr)", "starting_structure": "a calculated one from the Open Quantum Materials Database"}, "values": {"filled_shells": {"Co 3d": {"electrons_per_atom": 7.2, "centre_eV": -2.7, "lower_mark_eV": -5.4, "upper_mark_eV": -0.6}, "Ga 4s": {"electrons_per_atom": 0.5, "centre_eV": -6.37, "lower_mark_eV": -7.2, "upper_mark_eV": -2.3}, "Ga 4p": {"electrons_per_atom": 0.7, "centre_eV": -4.74, "lower_mark_eV": -6.1, "upper_mark_eV": -2.2}, "Cr 3d": {"electrons_per_atom": 4.1, "centre_eV": -2.05, "lower_mark_eV": -5.5, "upper_mark_eV": -0.3}, "O 2p": {"electrons_per_atom": 5.1, "centre_eV": -3.57, "lower_mark_eV": -6.1, "upper_mark_eV": -1.3}}, "shares_within_0.3_eV_of_the_valence_band_top_percent": {"Cr 3d": 41, "O 2p": 28, "Co 3d": 27, "Ga 4p": 1, "the rest": 2}, "shares_within_0.3_eV_of_the_conduction_band_bottom_percent": {"Co 3d": 44, "Cr 3d": 34, "O 2p": 8, "Ga 4p": 1, "Ga 4s": 1, "the rest": 12}, "shares_of_the_highest_filled_state_percent": {"O 2p": 35, "Cr 3d": 31, "Co 3d": 31, "the rest": 2}, "shares_of_the_lowest_empty_state_percent": {"Cr 3d": 46, "Co 3d": 29, "O 2p": 7, "Ga 4p": 4, "the rest": 14}}, "ground_state": {"method": "r²SCAN+U", "program": "our DFT code", "energy_above_hull_meV_per_atom": 2, "magnetic_order": "ferrimagnetic"}, "notes_on_the_results": {"notes": ["The remaining notes are on the crystal's structure and ground state.", "The electrons with a U may settle in several states, and this is the lowest that a search found in this cell."]}, "run_times": {"this_property": ["Our DFT code, r²SCAN+U single point with density of states (28 atoms, 75 k-points, 700-point k-mesh for the density of states, spin-polarised): 2.7 min on 16 vCPUs (AMD EPYC)."]}}